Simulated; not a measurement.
{"formula": "SnIr2S5", "space_group": "P2/m", "property": "surface energy and band edges", "of": {"face": "(0 0 1)", "termination": "S, with Sn at 1.57 Å beneath it as cut"}, "method": {"name": "r²SCAN+rVV10 on a slab, with HSE06 for the band edges that are marked so", "program": "dft", "known_error": "In our tests on ten faces, ionisation energies were on average 0.4 eV off in HSE06 and 0.8 in r²SCAN, and up to 1.1 and 1.7 too low (MgO), and seven faces' affinities 0.3 and 0.4 eV off on average, and up to 0.9 and 1.2; the surface energy is untested."}, "notes": ["Layers, chains or molecules can stay where the learned potential left them, with forces under the limit, so the outer atoms' moves are unsure.", "The cut breaks no bond between nearest neighbours.", "The slab is bare and stoichiometric. A learned potential (PET-OMat) chose its cut and starting positions, from which r²SCAN+rVV10 relaxed it, with its middle held. A reconstruction may have been missed.", "The values leave out spin–orbit coupling.", "The remaining notes are on the crystal's structure and ground state.", "The gap in r²SCAN+rVV10 is typically 20 to 30% too narrow, by our tests."], "structure": {"cell": {"a": 7.27, "b": 3.59, "c": 12.171, "beta": 102.78}, "sites": [["Sn", "2m", 0.1696, 0, 0.3439], ["Ir", "2m", 0.2499, 0, 0.1441], ["Ir", "2n", 0.2559, 0.5, 0.8526], ["S", "2m", 0.1842, 0, 0.7189], ["S", "2m", 0.3424, 0, 0.9737], ["S", "2n", 0.0427, 0.5, 0.0992], ["S", "2n", 0.245, 0.5, 0.4757], ["S", "2n", 0.4618, 0.5, 0.2154]], "relaxed_in": "r²SCAN+rVV10", "starting_structure": "a guess, made by putting other elements into another crystal's structure, and relaxing or resizing it with learned potentials", "slab": {"atoms": 32, "thickness_A": 23.7, "surface_cell": {"a": 3.59, "b": 7.27, "gamma": 90.0}}}, "values": {"surface_energy_J_per_m2": 0.16, "cleavage_energy_meV_per_A2": 19.6, "ionisation_energy_eV": 6.37, "electron_affinity_eV": 5.17, "ionisation_energy_hse06_eV": 6.68, "electron_affinity_hse06_eV": 4.93, "gap_at_face_eV": 1.2, "tensile_surface_stress_averaged_over_directions_N_per_m": 0.2, "outer_atoms_move_out_from_slab_middle_A": {"S": 0.0}}, "ground_state": {"method": "r²SCAN+rVV10", "program": "dft", "energy_above_hull_meV_per_atom": 0, "magnetic_order": "none"}, "notes_on_the_results": {"notes": ["The band edges in HSE06 rest on its gap for the crystal, of 1.75 eV. In our tests on eight semiconductors of Ru or Ir, HSE06's gaps were 0.3 eV wider than measured on average, and r²SCAN's were the nearer in six."]}, "run_times": {"this_property": ["The learned potential PET-OMat, first guess at the structure, which DFT may not use (16 atoms): 11 s on 4 vCPUs (AMD EPYC).", "The learned potential PET-OMat, screening and relaxations of candidate slabs (at most 128 atoms, 15 faces): 7.5 min on 16 vCPUs (AMD EPYC).", "r²SCAN+rVV10 relaxation in a fixed cell, 2 runs (15 k-points, cell with vacuum): 13 s (16 atoms, 6 steps) and 21 s (32 atoms, 2 steps) on 16 vCPUs (Intel Xeon).", "r²SCAN+rVV10 single point, 3 runs (16 atoms): from 26 s (54 k-points) to 28 s (18 k-points, cell with vacuum) on 4 vCPUs (Intel Xeon), summing to 80 s.", "r²SCAN+rVV10 single point (32 atoms, 18 k-points, cell with vacuum): 12 s on 16 vCPUs (Intel Xeon).", "r²SCAN+rVV10 single point with band energies (32 atoms, 18 k-points, bands at 28 k-points, cell with vacuum): 33 s on 16 vCPUs (Intel Xeon).", "r²SCAN+rVV10 single point with band energies, 2 runs (16 atoms, bands at 1 k-point): 16 s (30 k-points) and 21 s (48 k-points) on 4 vCPUs (Intel Xeon).", "HSE06 single point with band energies (16 atoms, 48 k-points, bands at 6 k-points): 49 s on 16 vCPUs (AMD EPYC).", "HSE06 single point (16 atoms, 8 k-points, cell with vacuum): 11 s on 16 vCPUs (AMD EPYC).", "Together these used 2.8 vCPU-hours."]}}